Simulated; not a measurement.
{"formula": "C6H12O", "space_group": "Pc", "property": "refractive index and optical absorption", "method": {"name": "r²SCAN+rVV10 by independent particles, moved to HSE06's gap, without excitons, local fields, phonons or spin–orbit coupling", "program": "dft", "known_error": "In our tests on three crystals of molecules or rare-gas atoms the refractive index was 6 to 9% too high, partly because their relaxed cells are denser than the measured ones."}, "notes": ["The onsets rest on HSE06's gap, which is too narrow in such crystals, and leave out excitons, which lower a real edge and so take back much of that error, or reverse it. In our two tests, that gap lay 0.3 and 0.4 eV above the measured edge of absorption.", "Coordinates of k are in the reciprocal axes of the conventional cell.", "The remaining notes are on the crystal's structure and ground state.", "In a crystal of molecules, the gap in r²SCAN+rVV10 was typically 35 to 45% narrower than by G₀W₀ in our tests."], "values": {"refractive_index_at_long_wavelengths": 1.58, "electronic_permittivity": 2.5, "refractive_index_at_589_nm": 1.59, "refractive_index_at_589_nm_by_polarisation": {"along b": 1.58, "at 15° from a": 1.59, "at 33° from c": 1.6}, "birefringence_at_long_wavelengths": 0.019, "birefringence_at_589_nm": 0.02, "abbe_number": 73, "onset_of_direct_absorption_at_1_per_μm_eV": 7.51, "onset_above_band_gap_eV": 0.35, "onset_of_direct_absorption_at_10_per_μm_eV": 8.12, "direct_absorption_at_589_nm_per_μm": 0, "efficiency_of_an_ideal_solar_cell_0.5_μm_thick_by_direct_absorption_percent": 0.0}, "structure": {"cell": {"a": 11.876, "b": 6.284, "c": 7.939, "beta": 107.72}, "sites": [["C", "2a", 0, 0.0188, 0], ["C", "2a", 0.0486, 0.4032, 0.0826], ["C", "2a", 0.0838, 0.2037, 0.001], ["C", "2a", 0.3012, 0.2051, 0.4734], ["C", "2a", 0.3368, 0.4035, 0.391], ["C", "2a", 0.383, 0.0181, 0.4716], ["C", "2a", 0.4665, 0.4591, 0.4797], ["C", "2a", 0.5128, 0.075, 0.5584], ["C", "2a", 0.5465, 0.2715, 0.4729], ["C", "2a", 0.8379, 0.2757, 0.9951], ["C", "2a", 0.8711, 0.0789, 0.9103], ["C", "2a", 0.9197, 0.4614, 0.9912], ["H", "2a", 0.0109, 0.0291, 0.6369], ["H", "2a", 0.0234, 0.1203, 0.4348], ["H", "2a", 0.0611, 0.375, 0.2237], ["H", "2a", 0.0822, 0.2397, 0.8649], ["H", "2a", 0.1065, 0.4635, 0.5761], ["H", "2a", 0.1746, 0.1581, 0.0729], ["H", "2a", 0.2097, 0.1619, 0.4035], ["H", "2a", 0.28, 0.462, 0.8989], ["H", "2a", 0.3047, 0.2413, 0.6102], ["H", "2a", 0.3228, 0.3753, 0.2495], ["H", "2a", 0.3594, 0.1205, 0.0372], ["H", "2a", 0.3702, 0.0295, 0.8341], ["H", "2a", 0.4804, 0.4998, 0.6191], ["H", "2a", 0.4925, 0.4016, 0.9176], ["H", "2a", 0.5289, 0.1088, 0.6994], ["H", "2a", 0.5377, 0.2357, 0.3341], ["H", "2a", 0.571, 0.0568, 0.0493], ["H", "2a", 0.6845, 0.3307, 0.6824], ["H", "2a", 0.6981, 0.4574, 0.96], ["H", "2a", 0.8116, 0.0517, 0.4172], ["H", "2a", 0.8453, 0.2389, 0.1338], ["H", "2a", 0.8571, 0.113, 0.7698], ["H", "2a", 0.8936, 0.3987, 0.5525], ["H", "2a", 0.9074, 0.5021, 0.8523], ["O", "2a", 0.6683, 0.3235, 0.5524], ["O", "2a", 0.7176, 0.327, 0.9039]], "relaxed_in": "r²SCAN+rVV10", "starting_structure": "a measured one, of the deuterated compound, from the Crystallography Open Database"}, "ground_state": {"method": "r²SCAN+rVV10", "program": "dft", "energy_above_hull_meV_per_atom": 66, "magnetic_order": "none"}, "notes_on_the_results": {"notes": ["Every transition is moved up by 1.20 eV, which makes the least direct gap 7.23 eV, as in HSE06. The band gap in HSE06 is 7.16 eV, and without phonons nothing is absorbed between the two.", "The transition across r²SCAN+rVV10's least direct gap, at a point near k = (0.41, 0.04, −0.07), is forbidden or nearly so: its Kane energy 2|p|²/m is under 0.01 eV. The first transition at that point whose mean Kane energy is 1 eV or more lies 1.86 eV higher.", "Some polarisation reaches 1 per μm at 7.34 eV, and each has done so by 7.54 eV. But they don't all reach it at once until 7.84 eV.", "Up to 14 eV, the mean ε₂, smoothed by 0.1 eV, has a peak of 0.44 at 8.2 eV."]}, "run_times": {"this_property": ["HSE06 single point with band energies (76 atoms, 12 k-points, bands at 8 k-points): 62 s on 16 vCPUs (AMD EPYC).", "r²SCAN+rVV10 single point with independent-particle optics (76 atoms, 36 k-points, 18-point k-mesh for the optics, 249 bands, k·p interpolation between the k-points): 36 s on 16 vCPUs (AMD EPYC).", "r²SCAN+rVV10 single point with independent-particle optics (76 atoms, 36 k-points, 1 k-point for the optics, 119 empty bands): 26 s on 16 vCPUs (AMD EPYC).", "Together these used 33 vCPU-minutes."]}}